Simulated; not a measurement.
{"formula": "Ba2TmSbO6", "space_group": "Fm-3m", "property": "Mössbauer parameters", "of": {"nucleus": "121Sb"}, "method": {"name": "r²SCAN", "program": "our DFT code", "known_error": "In our tests its isomer shifts missed 16 measured ones by 0.5 mm/s on average, and its quadrupole couplings missed 83 measured ones of various elements, three of them Sb's, by 10% in the median."}, "notes": ["The parameters are for atoms at rest. Velocities are for the γ ray of 37.13 keV.", "The isomer shift is against InSb, from the density at the nucleus by a straight line that is fitted to the measured shifts of 16 sites. In our tests that line put InSb itself at +0.47 mm/s, and not at zero. How well it ranks similar crystals hasn't been tested. Any hyperfine field from the 4f moments of Tm is left out.", "The values leave out spin–orbit coupling.", "The remaining notes are on the crystal's structure and ground state.", "Tm is calculated as trivalent, with its 4f electrons held in the core, so their moment and levels are left out. Its PAW file is pslibrary's, regenerated with an added f projector that was set by agreement with VASP.", "Tm's empty 4f level may really lie below the conduction band, and narrow the gap.", "The gap in r²SCAN is usually too narrow, unless a real 4f level lies inside it.", "The ground state's values with spin–orbit coupling are our DFT code's without it, plus the changes that VASP finds in r²SCAN, since our DFT code can't add it with our PAW files that hold 4f electrons in the core."], "structure": {"cell": {"a": 8.371}, "sites": [["Ba", "8c", 0.25, 0.25, 0.25], ["Tm", "4a", 0, 0, 0], ["Sb", "4b", 0.5, 0.5, 0.5], ["O", "24e", 0.2619, 0, 0]], "relaxed_in": "r²SCAN", "starting_structure": "a calculated one from the Open Quantum Materials Database"}, "values": {"sites": {"Sb": {"isomer_shift_mm_per_s": 8.43, "quadrupole_coupling_mm_per_s": 0}}}, "ground_state": {"method": "r²SCAN", "program": "our DFT code", "energy_above_hull_meV_per_atom": 0, "magnetic_order_without_4f_moments": "none"}, "notes_on_the_results": {"notes": ["By Löwdin's projections, Sb's valence shell holds 0.94 s and 1.80 p electrons. These counts move charge from anions to cations, so they compare only between sites with like neighbours, and to about 0.03 electron. In a few test crystals an s electron was worth about −19 mm/s of shift, and a p electron +1."]}, "run_times": {"this_property": ["Our DFT code, r²SCAN single point with electric field gradients (10 atoms, 7×7×7 k-mesh): 10 s on 4 vCPUs (Intel Xeon).", "Our DFT code, r²SCAN single point (10 atoms, 7×7×7 k-mesh): 12 s on 4 vCPUs (Intel Xeon).", "Together these used 88 vCPU-seconds."]}}